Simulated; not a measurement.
{"step": "NH3* → NH2* + H*", "covered_by": "CH2CHCHCH2*, 2 in the cell, or 1.8 a nm²", "face": "Mo(110)", "about": "Part of a network of reactions for the thermal atomic layer deposition of Mo on itself. The slab was cut from the crystal at rev-vdW-DF2's lattice (a = 3.149 Å), and is 6.7 Å thick, with its lowest 50% of atoms held. In rev-vdW-DF2's tests of this slab with Cl, CO and an adatom, a finer k-mesh than the energies' moved an energy of adsorption by up to 0.03 eV (1.5%), a wider cell (where the site was the same) by 0.02 eV (0.8%), and more held layers by 0.02 eV (0.9%), where the percentages are of those energies' mean size. ", "method": "Plane-wave PAW DFT in our DFT code. rev-vdW-DF2 made the structures and vibrations, from starts that learned potentials proposed, and r²SCAN+rVV10, optB88-vdW and RPBE are single points on those structures. optB88-vdW is close kin to rev-vdW-DF2, so their agreement shows little. RPBE has no dispersion, so it binds large fragments too weakly, to the slab and to each other. A star marks what is adsorbed. Energies are electronic, with no zero-point energy unless they say so. PET-MAD ran with D3 dispersion. The slab is Mo64, with its lowest 32 atoms held, in a cell of 1.12 nm² by 22.5 Å, with a dipole correction. Its k-mesh is 2×2 shifted for structures and 3×3 for energies, which are extrapolated from a Gaussian smearing of 0.2 eV. Each energy had a search for lower electronic states. rev-vdW-DF2's also tested for a magnet, and the other methods have spin only where it found one. In a bond or a structure the slab's atoms are marked (s) and the layer's (l), and z is from the slab's highest atom under the layer alone. Atoms count as bonded within 1.22 times the sum of their covalent radii plus 0.1 Å, and hollows of different stacking aren't told apart. Wavenumbers are with the slab held still, so by the reduced mass the stretch of a bond to one of its atoms is too low, by up to about half where that atom is much the lighter. The layer is held still too, so the stretch of a heavy atom's bond to one of its light atoms can be several times too low. The layer's copies are spectators, and whatever the equation names is added to them. Every structure has that same count, which stay whole on the slab but are arranged anew, and its energy is taken against the layer alone, as its own search arranged it, which needn't be the lowest way. What is added can squeeze the spectators into the rest of a small cell, which can cost more than on a wide face at this coverage. Only a metal atom that is added, bare or in a complex, may bond to spectators, and not if one of its ligands is their like. Any other bond to one counts as another species, and so as another step. Whether such a layer would form, or last at a process's temperature, isn't tested here. Each reactant and product is at its lowest found, in a cell of its own with the whole layer.", "the_layer_alone_in_rev-vdW-DF2": {"copies_by_their_bonds": {"C to 2 Mo (×4); H to 1 Mo": 1, "C to 1 Mo; C to 2 Mo (×2); C to 3 Mo; H to 1 Mo (×2)": 1}}, "search": "The learned potential PET-MAD began 18 scans and 40 guesses with the bonds half made, tried tops in 96 further arrangements of the spectators, and refined the lowest. DFT tried 3 of its lowest paths, and a lower one may exist. Moves between sites, of the spectators too, are taken to be faster than the step.", "known_errors": ["Against 15 barriers of small molecules on Ru, Rh, Ir and NiAl, derived from measurements (three are those of functionals that match molecular beams, one of them RPBE), the mean absolute error was 0.41 eV (46% of the mean size) in rev-vdW-DF2, 0.50 (55%) in r²SCAN+rVV10, 0.35 (39%) in optB88-vdW and 0.16 (18%) in RPBE. On average rev-vdW-DF2 put the 7 from the gas 0.56 eV (77%) too low, the 5 splittings on the surface 0.29 eV (31%) too low and the 3 recombinations 0.28 eV (22%) too high. In rev-vdW-DF2, 29 differences between them of over 0.2 eV (0.87 on average) were 58% off, and 86% had the right sign. So rev-vdW-DF2 missed our pass mark (0.2 eV and 25%, with differences under 50% off and 85% right in sign). RPBE met it. Trends between faces are barely tested. No measured case had a halogen, a precursor or a large ligand, or was on Mo or a silicide.", "That check is of clean faces. Among spectators only two values were checked, water's binding among O on Ru and CO's barrier to burning among O on Rh (with 0.44 of a layer, against the measured 0.5), and the mean absolute error was 0.18 eV (20% of the mean size) in rev-vdW-DF2, 0.33 (37%) in r²SCAN+rVV10, 0.18 (21%) in optB88-vdW and 0.27 (30%) in RPBE. These are too few for a pass.", "A lower arrangement may exist. A fragment that is no step's reactant has seldom had such a start.", "Of 161 random states and tops on covered faces, a search twice as long from another seed found one lower by over 0.1 eV for 29 (18%), by 1.12 eV at most, and only a higher one for 25. It found one for 1 of the 2 that had none.", "In 14 random cases with no spin in the narrower cells, VASP's r²SCAN+rVV10 gave the saddles' heights over their two ends within 0.008 eV of this program's on average (1.0% of their mean size), and 0.04 eV at worst."], "outcome": "The top is a saddle that was converged on DFT's forces, with a negative curvature along its mode. DFT relaxations from its two sides gave the structures before and after it. Those could stop at 0.05 eV/Å, so either may be a shelf and no true minimum.", "top_above_the_reactants_eV": {"covered": {"rev-vdW-DF2": 0.74, "r²SCAN+rVV10": 0.76, "optB88-vdW": 0.77, "RPBE": 0.84, "range": "0.10 eV, 13% of their mean size (0.03 eV without RPBE)"}, "clean": {"rev-vdW-DF2": 0.76, "r²SCAN+rVV10": 0.78, "optB88-vdW": 0.82, "RPBE": 0.92}}, "top_above_the_free_molecule_eV": {"covered": {"rev-vdW-DF2": -0.24, "r²SCAN+rVV10": -0.31, "optB88-vdW": -0.19, "RPBE": 0.43, "range": "0.74 eV, 253% of their mean size (0.12 eV without RPBE)", "signs": "differ, but only by RPBE's"}, "clean": {"rev-vdW-DF2": -0.35, "r²SCAN+rVV10": -0.44, "optB88-vdW": -0.3, "RPBE": 0.26}}, "top_above_the_products_eV": {"covered": {"rev-vdW-DF2": 1.87, "r²SCAN+rVV10": 2.04, "optB88-vdW": 1.85, "RPBE": 1.72, "range": "0.32 eV, 17% of their mean size (0.19 eV without RPBE)"}, "clean": {"rev-vdW-DF2": 1.59, "r²SCAN+rVV10": 1.68, "optB88-vdW": 1.64, "RPBE": 1.57}}, "reaction_energy_eV": {"covered": {"rev-vdW-DF2": -1.14, "r²SCAN+rVV10": -1.28, "optB88-vdW": -1.08, "RPBE": -0.88, "range": "0.40 eV, 37% of their mean size (0.20 eV without RPBE)", "signs": "agree"}, "clean": {"rev-vdW-DF2": -0.83, "r²SCAN+rVV10": -0.9, "optB88-vdW": -0.82, "RPBE": -0.65}}, "rise_of_the_top_from_the_clean_face_eV": {"rev-vdW-DF2": 0.12, "r²SCAN+rVV10": 0.12, "optB88-vdW": 0.12, "RPBE": 0.18, "range": "0.06 eV, 44% of their mean size (0.00 eV without RPBE)", "signs": "agree"}, "rates": {"about": "By transition-state theory, at kT/h over the highest in free energy of the top and the two sides, with no tunnelling, diffusion or count of equivalent paths. Where two fragments meet, a constant is per site, and is to be multiplied by both coverages. The adsorbate's atoms vibrate harmonically on a rigid slab, with imaginary modes and those under 50 cm⁻¹ raised to that, which understates the entropy of what is loosely bound. They leave out the layer's own vibrations and the entropy of its arrangements.", "°C": [200, 300, 400], "forward": {"rev-vdW-DF2_zero_point_change_to_the_top_eV": -0.19, "rev-vdW-DF2_prefactor_over_the_top_at_300_°C_per_s": "1.7e+12", "log10_rate_constant_per_s": {"rev-vdW-DF2": [6.4, 7.4, 8.2], "r²SCAN+rVV10": [6.1, 7.2, 8.0], "optB88-vdW": [6.0, 7.1, 7.9], "RPBE": [5.3, 6.5, 7.4], "range": [1.1, 0.9, 0.8], "range_without_RPBE": [0.4, 0.3, 0.3]}}, "backward": {"rev-vdW-DF2_zero_point_change_to_the_top_eV": -0.05, "rev-vdW-DF2_prefactor_over_the_top_at_300_°C_per_s": "1.8e+13", "log10_rate_constant_per_s": {"rev-vdW-DF2": [-6.3, -2.8, -0.3], "r²SCAN+rVV10": [-8.1, -4.3, -1.6], "optB88-vdW": [-6.0, -2.6, -0.1], "RPBE": [-4.6, -1.4, 0.8], "range": [3.5, 2.9, 2.4], "range_without_RPBE": [2.1, 1.7, 1.5]}}, "from_the_gas": {"about": "Of an ideal gas that is trapped at every collision, and then either leaves or takes this step, on 15 sites a nm². It assumes a free way to where the path begins, which may be a ready hole in the layer, so the real chance may be orders of magnitude lower.", "collisions_per_site_and_s_at_10_Pa": [20000.0, 18000.0, 16000.0], "log10_chance_per_collision_if_the_way_in_is_free": {"rev-vdW-DF2": [-0.2, -0.4, -0.6], "r²SCAN+rVV10": [0.0, -0.1, -0.3], "optB88-vdW": [-0.4, -0.7, -1.0], "RPBE": [-6.8, -6.1, -5.5], "range": [6.8, 6.0, 5.2], "range_without_RPBE": [0.4, 0.6, 0.7]}}}, "in_rev-vdW-DF2": {"apart": {"NH3*": "N to 1 Mo", "H*": "H to 3 Mo", "NH2*": "N to 2 Mo"}, "along_the_path": {"before": {"eV_against_the_top_on_the_structures_mesh": -0.62, "parting_N1–H2_Å": 1.03, "bonded": "N to 1 Mo"}, "top": {"eV_against_the_top_on_the_structures_mesh": 0.0, "parting_N1–H2_Å": 1.31, "bonded": "N to 2 Mo; H to 1 Mo"}, "after": {"eV_against_the_top_on_the_structures_mesh": -1.6, "parting_N1–H2_Å": 2.82, "bonded": "N to 2 Mo; H to 2 Mo"}}, "at_the_top": {"bonds_to_the_slab_Å": {"N1–Mo(s)": [2.23, 2.46], "H2–Mo(s)": [1.97]}, "own_bonds_Å": {"N1–H2": 1.31, "N1–H3": 1.03, "N1–H4": 1.03}, "bader_charge_e": -0.35, "bader_charges_e": {"N1": -1.12, "H2": 0.06, "H3": 0.36, "H4": 0.36}, "work_function_eV": {"the_layer_alone": 3.87, "with_it": 3.56}, "wavenumbers_cm-1": "1273i 149 211 371 433 538 779 1002 1378 1521 3269 3358", "to_the_nearest_spectators_Å": ["H3–H(l) 2.76", "H4–H(l) 3.28"], "structure_Å": "N1 0.00 0.00 1.80; H2 1.07 -0.68 1.44; H3 -0.65 -0.48 2.43; H4 0.56 0.66 2.36; Mo(s) 0.21 -1.54 -0.11; Mo(s) -0.78 0.98 -0.05; H(l) -3.23 -1.40 2.07; H(l) 0.55 3.94 2.21"}}, "doubts": ["The barrier to getting through the layer from the gas has no estimate here, and may be what limits this step."], "run_times": ["a search for a fragment's layers with the learned potential PET-MAD (114 atoms): 840 s on 16 vCPUs (AMD EPYC).", "anneals by molecular dynamics, and relaxations with a learned potential, and not DFT (84 atoms): 120 s on one shared H100.", "relaxations with a learned potential, and not DFT (84 atoms): 2 s on one shared H100.", "rev-vdW-DF2 relaxation of a slab in our DFT code, 4 runs (84 atoms): 75 to 103 s each on 16 vCPUs (AMD EPYC).", "rev-vdW-DF2 single point on a slab in our DFT code, with a search for lower electronic states, 4 runs (84 to 88 atoms): 33 to 390 s each on 16 vCPUs (AMD EPYC).", "a search for a fragment's poses with the learned potential PET-MAD (68 atoms): 48 s on 16 vCPUs (AMD EPYC).", "a search for a step's saddles with the learned potential PET-MAD, 2 runs (68 to 88 atoms): 505 to 790 s each on 16 vCPUs (AMD EPYC).", "a search for a fragment's poses among spectators with the learned potential PET-MAD (88 atoms): 273 s on 16 vCPUs (AMD EPYC).", "rev-vdW-DF2 search for a saddle and its ends in our DFT code, with the learned potential PET-MAD choosing the steps (88 atoms): 1,285 s on 16 vCPUs (Intel Xeon).", "r²SCAN+rVV10 single point on a slab in our DFT code, with a search for lower electronic states, 2 runs (84 to 88 atoms): 160 to 206 s each on 16 vCPUs (AMD EPYC).", "optB88-vdW single point on a slab in our DFT code, with a search for lower electronic states, 2 runs (84 to 88 atoms): 61 to 70 s each on 16 vCPUs (AMD EPYC).", "RPBE single point on a slab in our DFT code, with a search for lower electronic states, 2 runs (84 to 88 atoms): 57 to 95 s each on 16 vCPUs (AMD EPYC, Intel Xeon).", "rev-vdW-DF2 force constants of an adsorbate by finite differences in our DFT code (88 atoms): 450 s on 16 vCPUs (Intel Xeon)."]}